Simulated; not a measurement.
{"formula": "BaGa2SiS6", "space_group": "P1", "property": "Seebeck coefficient against doping and temperature", "of": {"carriers": "electrons"}, "method": {"name": "Boltzmann equation at a constant relaxation time, on r²SCAN's bands with spin–orbit coupling", "program": "The DFT code and BoltzTraP2 26.3.1", "known_error": "In our only tests with gaps over 1 eV in r²SCAN, on three oxides and TiCoSb, whose gaps reach 2.2 eV, it fell short of all 14 measured coefficients, typically by a third."}, "notes": ["BoltzTraP2 interpolated the bands from 527 k-points that symmetry leaves distinct, and misses further points near the edges by about 1 meV.", "Each mass is that of one parabolic band with as many electrons and the same conductivity or Seebeck coefficient.", "The values without an axis are for grains of all orientations side by side. In so low a symmetry the axes are the conductivity's principal ones, which are found anew at each doping and temperature.", "While one sign of carrier conducts, the coefficient depends on how the relaxation time changes with energy, and not on its length. The second set of values has scattering in proportion to the density of states, which in doped crystals missed measurements by more, nearly always falling short, and sometimes had the wrong sign.", "Doping only moves the Fermi level in the static crystal's bands, which is crude at 10²¹ per cm³. Phonon drag and polarons are left out, and whether the crystal can be so doped or so heated isn't calculated.", "The remaining notes are on the crystal's structure and ground state.", "The gap in r²SCAN is typically 20 to 30% too narrow, by our tests."], "structure": {"cell": {"a": 6.167, "b": 6.251, "c": 6.412, "alpha": 99.25, "beta": 104.03, "gamma": 98.06}, "sites": [["Ba", "1a", 0, 0, 0], ["Ga", "1a", 0.5269, 0.3882, 0.8246], ["Ga", "1a", 0.7881, 0.527, 0.418], ["Si", "1a", 0.3709, 0.8157, 0.5566], ["S", "1a", 0.1132, 0.5954, 0.2998], ["S", "1a", 0.2443, 0.1177, 0.5805], ["S", "1a", 0.4237, 0.7284, 0.8695], ["S", "1a", 0.5669, 0.2587, 0.1388], ["S", "1a", 0.6794, 0.8636, 0.4655], ["S", "1a", 0.8668, 0.4395, 0.7527]], "relaxed_in": "r²SCAN", "starting_structure": "a calculated one from the Materials Project"}, "values": {"net_doping_per_cm3": [1e+18, 1e+19, 1e+20, 1e+21], "seebeck_coefficient_microvolt_per_K": {"300 K": [-416, -225, -80, -45], "600 K": [-520, -325, -157, -79], "900 K": [-600, -404, -225, -107]}, "seebeck_coefficient_with_scattering_by_density_of_states_microvolt_per_K": {"300 K": [-360, -174, -40, -5], "600 K": [-450, -255, -83, -1], "900 K": [-507, -310, -126, -9]}, "seebeck_coefficient_by_axis_microvolt_per_K": {"best conducting": {"300 K": [-419, -228, -83, -39], "600 K": [-521, -326, -154, -69], "900 K": [-593, -396, -214, -93]}, "second": {"300 K": [-413, -222, -81, -56], "600 K": [-523, -328, -165, -94], "900 K": [-614, -418, -242, -124]}, "third": {"300 K": [-410, -218, -70, -49], "600 K": [-513, -318, -156, -89], "900 K": [-606, -410, -236, -123]}}, "conductivity_over_relaxation_time_1e18_per_ohm_m_s": {"300 K": [0.056, 0.56, 5.0, 36], "600 K": [0.051, 0.51, 4.7, 34], "900 K": [0.045, 0.45, 4.2, 31]}, "conductivity_over_relaxation_time_by_axis_1e18_per_ohm_m_s": {"best conducting": {"300 K": [0.1, 1.0, 9.4, 60], "600 K": [0.093, 0.93, 8.7, 56], "900 K": [0.081, 0.81, 7.5, 50]}, "second": {"300 K": [0.037, 0.36, 3.2, 28], "600 K": [0.033, 0.33, 3.0, 27], "900 K": [0.03, 0.3, 2.9, 25]}, "third": {"300 K": [0.032, 0.31, 2.6, 20], "600 K": [0.027, 0.27, 2.4, 19], "900 K": [0.024, 0.24, 2.2, 18]}}, "fermi_level_above_the_conduction_band_bottom_eV": {"300 K": [-0.06, 0.01, 0.13, 0.39], "600 K": [-0.18, -0.06, 0.1, 0.37], "900 K": [-0.33, -0.15, 0.05, 0.34]}, "conductivity_mass_in_electron_masses": {"300 K": [0.5, 0.51, 0.56, 0.78], "600 K": [0.55, 0.55, 0.6, 0.83], "900 K": [0.63, 0.63, 0.67, 0.91]}, "seebeck_mass_in_electron_masses": {"300 K": [0.55, 0.55, 0.6, 1.5], "600 K": [0.62, 0.62, 0.7, 1.4], "900 K": [0.76, 0.77, 0.85, 1.3]}, "highest_power_factor_over_relaxation_time_1e10_W_per_m_K2_s": {"300 K": 7.5, "600 K": 21, "900 K": 36}, "doping_at_that_power_factor_per_cm3": {"300 K": 9e+20, "600 K": 9e+20, "900 K": 9e+20}, "seebeck_coefficient_at_that_power_factor_microvolt_per_K": {"300 K": -49, "600 K": -83, "900 K": -114}, "with_a_coefficient_of_at_least_100_microvolt_per_K": {"highest_power_factor_over_relaxation_time_1e10_W_per_m_K2_s": {"300 K": 3.5, "600 K": 19}, "doping_at_that_power_factor_per_cm3": {"300 K": 4e+19, "600 K": 5e+20}, "seebeck_coefficient_at_that_power_factor_microvolt_per_K": {"300 K": -127, "600 K": -100}}, "gap_of_these_bands_eV": 3.24}, "ground_state": {"method": "r²SCAN", "program": "dft", "energy_above_hull_meV_per_atom": 0, "magnetic_order": "none"}, "notes_on_the_results": {"notes": ["The bands have a gap of 3.24 eV, against a gap of 3.24 eV without spin–orbit coupling.", "Within 0.3 eV of their bottom, the conduction bands have minima at the zone-boundary point k = (0, 0.5, −0.5) (one valley), at the zone-boundary point k = (0.5, −0.5, 0) (one valley, 0.28 eV higher) and at the zone-boundary point k = (0.5, 0, −0.5) (one valley, 0.28 eV higher). Here k is in the reciprocal axes of the conventional cell. Valleys with a barrier of under 15 meV between them count as one.", "The highest power factor is sought among the dopings of 10¹⁷ to 10²¹ per cm³ that give the coefficient the carriers' own sign, and leave the Fermi level within 0.5 eV of the gap. At 300 and 600 K its coefficient is under 100 μV/K in size, so the carriers' own conduction of heat would leave a poor thermoelectric."]}, "run_times": {"this_property": ["r²SCAN+SOC single point with band energies, 3 runs (10 atoms, 48 k-points): from 31 s (bands at 91 k-points) to 54 s (bands at 169 k-points) on 16 vCPUs (AMD EPYC), summing to 2.3 min.", "BoltzTraP2, band interpolation and Boltzmann transport (10 atoms, 22 bands, 527 irreducible k-points): 9 s on 4 vCPUs (AMD EPYC).", "BoltzTraP2, band interpolation and search for valleys (10 atoms, 22 bands, 527 irreducible k-points): 6 s on 4 vCPUs (AMD EPYC).", "Together these used 38 vCPU-minutes."]}}